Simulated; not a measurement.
{"formula": "Cs2ZnSn3Se8", "space_group": "P2_12_12_1", "property": "a calculation that gave no result", "of": "relaxed structure and ground state", "method": {"name": "SCAN", "program": "VASP 6.6.1", "in_general": "The crystal is relaxed with density functional theory in VASP, a plane-wave PAW code, using SCAN, a meta-GGA functional, with spin. DFT starts from a learned potential's guess (PET-MAD or PET-OMat) where that lies near the starting structure, and from the starting structure too where the guess goes far. A few collinear magnetic orders are tried wherever a moment survives, and the relaxation keeps the starting symmetry unless such an order lowers it. All this is at 0 K, for perfectly ordered crystals, without zero-point energy, spin–orbit coupling, a Hubbard U or long-range dispersion forces. VASP gives the energies, forces and stresses, and our own optimiser moves the atoms and the cell, with the stress corrected for the finite cutoff."}, "notes": ["Its times may leave out other runs that it had begun."], "structure": {"relaxed_in": null, "starting_structure": "a measured one from the Crystallography Open Database", "before_relaxation": {"space_group": "P2_12_12_1", "cell": {"a": 7.815, "b": 12.653, "c": 18.375}, "sites": [["Cs", "4a", 0.2308, 0.1818, 0.1561], ["Cs", "4a", 0.2489, 0.1285, 0.5534], ["Zn", "4a", 0.015, 0.9987, 0.3469], ["Sn", "4a", 0.0018, 0.4866, 0.6508], ["Sn", "4a", 0.2285, 0.4298, 0.9851], ["Sn", "4a", 0.2385, 0.4483, 0.3186], ["Se", "4a", 0.0099, 0.1189, 0.9552], ["Se", "4a", 0.0125, 0.1146, 0.7405], ["Se", "4a", 0.0327, 0.8893, 0.2356], ["Se", "4a", 0.0377, 0.8777, 0.4527], ["Se", "4a", 0.2321, 0.62, 0.1561], ["Se", "4a", 0.2399, 0.357, 0.8555], ["Se", "4a", 0.2422, 0.6245, 0.9492], ["Se", "4a", 0.2482, 0.1313, 0.3517]]}}, "notes_on_the_results": {"notes": ["It was stopped before it finished."]}, "run_times": {"this_calculation": ["The learned potential PET-MAD, first guess at the structure, which DFT may not use (56 atoms): 26 s on 4 vCPUs (AMD EPYC).", "VASP, SCAN single point, 2 runs (56 atoms, 4 k-points, spin-polarised, light settings): 68 min to 4.7 h each on 16 vCPUs.", "The learned potential PET-OMat, finite-difference Hessian to precondition DFT's relaxation, 2 runs (56 atoms): 22 to 25 s each on 4 vCPUs.", "VASP, SCAN relaxation, unfinished, 2 runs (56 atoms, 4 k-points): 21 to 41 min each on 32 vCPUs (Intel Xeon).", "Together these used 126 vCPU-hours."]}}